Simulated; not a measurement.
{"material": "TiGa₃ on GaN(10-10)", "family": "contacts to nitride semiconductors", "design": {"semiconductor": "GaN", "face": "(10-10)", "contact": "TiGa3"}, "name": "TiGa₃ on GaN(10-10)", "semiconductor": "GaN", "semiconductor_face": "(10-10)", "contact": "TiGa3", "contact_structure": "relaxed from COD 1533859", "contact_space_group": "I4/mmm", "spin": "none, so any magnetic order is left out", "terminating_element": null, "segregated_element": null, "method": "Periodic cells of alternating semiconductor and contact, each with two interfaces and its own orientation of the contact, which takes the strain. The learned potential PET-MAD chose each cell's endings and arrangement. Our DFT code then relaxed all but the semiconductor's middle in r²SCAN (PAW, 480 eV). A barrier joins r²SCAN's Fermi level to the bulk's HSE06 band edges through the electrostatic potential in that middle, with spin–orbit coupling in the valence edge. It and the interface energy are means of the cell's two interfaces. The interface energy is against the bulk semiconductor and the strained contact, whose strain energy is the learned potential's, at the chemical potentials given, which are in the middle of any range that is left free, and against the pure element for any added atoms. That with no reservoir has each cell at the potentials that favour it least, of those that the two crystals allow. A relaxation has settled once its forces are under 0.12 eV/Å and the next step promises under 0.03 eV, or once they are under 0.35 eV/Å and two steps have gained under 0.03 eV.", "check_against_measurements": {"summary": "This method failed its comparison with measurements on such contacts. Against published electron barriers of 13 contacts on GaN and AlN, it was 1.16 eV off (root mean square), though studies of n-type and p-type layers differ by more than that among themselves. Within one study, the difference between two contacts was 1.00 eV off, which is worse than the 0.42 eV of predicting none. AlGaN₂, BN, most compounds and interface energies are unchecked. That comparison came before the search was made to favour stoichiometric faces, and a rerun of most of its cases was still worse than predicting none. The calculated gaps of GaN and AlN are 3.15 and 5.61 eV, against a measured 3.43 (Liu et al., MRS Proceedings) and 6.02 (Physical Review B 82, 075208, 2010). So these values are this method's, and aren't known to be a real contact's.", "properties": {}}, "notes": ["every interface is clean and at 0 K; the search lets the outer 3 to 4 Å of each crystal mix, which for a reactive metal can take up most or all of the contact, as that may be only 11 Å thick", "the search is short and can miss the lowest arrangement, and the barriers have no image lowering or band bending", "the k-mesh is shifted to leave out the zone's centre, so states at a band's very edge aren't sampled; a negative barrier means that the Fermi level lies in the band, and its size is rough", "VASP supplied the band edges' small steps from the k-mesh to the true extrema, and the spin–orbit shift", "in choosing the cells, any more or less N than a stoichiometric face has was priced at whichever end of the semiconductor's range of chemical potentials favours it least"], "caution": "Some of these results are doubtful; see the notes after them.", "electron_barrier_eV": 0.62, "hole_barrier_eV": 2.53, "hse06_band_gap_eV": 3.15, "interface_energy_J_per_m2": 1.45, "interface_energy_with_no_reservoir_J_per_m2": 1.64, "values_are": "means over the cells", "cells_without_a_result": 0, "barrier_standard_error_eV": 0.19, "barrier_standard_error_is": "from the 0.27 eV by which such a contact's cells usually scatter", "chemical_potentials_against_the_elements_eV": {"Ga": -0.27, "N": -1.04, "Ti": -0.8}, "cells": [{"contact_face": "(110)", "contact_strains_percent": [6.5, 0.5], "area_angstrom2": 49.7, "formula": "Ga80N48Ti11", "electron_barrier_eV": 0.62, "hole_barrier_eV": 2.53, "interface_energy_J_per_m2": 1.46, "rough_electron_barriers_at_the_semiconductors_upper_and_lower_faces_from_the_field_in_its_middle_eV": [0.26, 0.98], "k_mesh": [6, 4, 1], "largest_force_eV_per_angstrom": 0.105, "relaxation_settled": true, "thickest_mixed_layer_angstrom": 2.4, "contact_atoms": 43, "contact_atoms_over_3.6_angstrom_from_the_semiconductors": 27, "structure_from_the_learned_potential": {"lattice_angstrom": [[0.0, 5.194, 0.0], [-9.565, 0.0, 0.0], [-0.92, -0.478, 37.146]], "species": ["Ga", "Ga", "Ti", "Ti", "Ga", "Ga", "Ga", "Ga", "Ti", "Ga", "Ga", "Ga", "Ga", "Ga", "N", "N", "N", "N", "Ga", "N", "N", "Ga", "Ga", "Ga", "N", "Ga", "Ga", "N", "N", "N", "N", "N", "Ga", "Ga", "Ga", "Ga", "N", "Ga", "N", "Ga", "N", "Ga", "N", "Ga", "N", "Ga", "N", "Ga", "N", "Ga", "N", "Ga", "N", "Ga", "N", "Ga", "N", "Ga", "N", "Ga", "N", "Ga", "N", "Ga", "N", "Ga", "N", "Ga", "N", "Ga", "N", "Ga", "N", "Ga", "N", "Ga", "N", "Ga", "N", "Ga", "N", "Ga", "N", "Ga", "Ga", "Ga", "N", "N", "N", "Ga", "N", "N", "N", "Ga", "Ga", "Ga", "Ga", "N", "Ga", "N", "N", "N", "N", "N", "Ti", "Ga", "Ga", "Ga", "Ga", "Ti", "Ga", "Ga", "Ga", "Ga", "Ga", "Ti", "Ti", "Ga", "Ga", "Ga", "Ga", "Ga", "Ga", "Ga", "Ga", "Ti", "Ti", "Ga", "Ga", "Ga", "Ga", "Ga", "Ga", "Ti", "Ti", "Ga", "Ga", "Ga", "Ga"], "cartesian_positions_angstrom": [[-1.359, 2.192, -14.532], [-6.228, 4.987, -14.38], [-8.644, 3.647, -14.456], [-3.962, 1.267, -14.512], [-6.349, 2.431, -13.43], [-3.706, 3.935, -13.43], [-1.752, 0.239, -12.739], [-8.506, 0.417, -12.753], [-1.616, 2.843, -11.981], [-8.366, 2.825, -11.916], [-4.49, 2.045, -11.745], [-4.766, 5.21, -10.201], [-1.602, 5.218, -10.124], [-7.989, 0.061, -10.147], [-4.758, 3.242, -10.145], [-1.59, 3.21, -10.086], [-7.985, 3.281, -10.085], [-6.379, 0.645, -9.233], [-6.367, 2.607, -9.233], [-3.182, 0.617, -9.168], [-0.018, 0.643, -9.191], [-3.207, 2.578, -9.149], [-9.55, 2.59, -9.15], [-6.376, 5.188, -7.371], [-6.374, 3.232, -7.384], [-3.189, 5.178, -7.328], [-0.002, 5.187, -7.335], [-3.188, 3.226, -7.34], [-0.002, 3.234, -7.341], [-4.791, 0.636, -6.446], [-7.967, 0.639, -6.45], [-1.594, 0.634, -6.43], [-7.958, 2.595, -6.435], [-4.794, 2.591, -6.432], [-1.594, 2.586, -6.418], [-4.785, -0.0, -4.593], [-4.785, 3.238, -4.604], [-1.594, -0.002, -4.583], [-1.594, 3.238, -4.596], [-7.969, 0.001, -4.595], [-7.97, 3.239, -4.606], [-6.377, 2.599, -3.682], [-6.377, 0.642, -3.682], [-3.188, 2.599, -3.682], [-3.188, 0.642, -3.682], [0.0, 2.599, -3.682], [0.0, 0.642, -3.682], [-3.188, 0.002, -1.841], [-3.188, 3.239, -1.841], [0.0, 0.002, -1.841], [0.0, 3.239, -1.841], [-6.377, 0.002, -1.841], [-6.377, 3.239, -1.841], [-4.783, 2.599, -0.92], [-4.783, 0.642, -0.92], [-1.594, 2.599, -0.92], [-1.594, 0.642, -0.92], [-7.971, 2.599, -0.92], [-7.971, 0.642, -0.92], [-1.594, 0.002, 0.92], [-1.594, 3.239, 0.92], [-7.971, 0.002, 0.92], [-7.971, 3.239, 0.92], [-4.783, 0.002, 0.92], [-4.783, 3.239, 0.92], [-3.188, 2.599, 1.841], [-3.188, 0.642, 1.841], [0.0, 2.599, 1.841], [0.0, 0.642, 1.841], [-6.377, 2.599, 1.841], [-6.377, 0.642, 1.841], [0.0, 0.002, 3.682], [0.0, 3.239, 3.682], [-6.377, 0.002, 3.682], [-6.377, 3.239, 3.682], [-3.188, 0.002, 3.682], [-3.188, 3.239, 3.682], [-1.596, 2.599, 4.586], [-1.594, 0.644, 4.607], [-7.969, 2.598, 4.582], [-7.972, 0.643, 4.61], [-4.781, 2.598, 4.583], [-4.784, 0.644, 4.602], [-4.777, 5.193, 6.418], [-1.597, 5.195, 6.428], [-7.975, 5.194, 6.43], [-7.964, 3.238, 6.446], [-4.782, 3.238, 6.445], [-1.596, 3.238, 6.451], [-9.564, 2.59, 7.32], [-6.37, 0.637, 7.356], [-3.195, 0.642, 7.353], [-0.004, 0.637, 7.367], [-6.366, 2.59, 7.328], [-3.192, 2.595, 7.353], [-6.351, 5.206, 9.166], [-3.19, 5.203, 9.172], [-9.539, 3.251, 9.199], [-0.032, 5.211, 9.2], [-6.364, 3.243, 9.224], [-3.198, 3.254, 9.216], [-7.968, 0.667, 10.052], [-1.615, 0.674, 10.064], [-4.783, 0.65, 10.12], [-7.962, 2.6, 10.132], [-1.592, 2.635, 10.135], [-4.75, 2.66, 10.215], [-1.947, 0.385, 11.973], [-7.52, 0.404, 12.017], [-4.814, 0.551, 12.08], [-1.587, 3.053, 12.573], [-7.74, 2.932, 12.778], [-5.01, 3.114, 12.796], [-9.562, 0.591, 13.522], [-3.302, 4.536, 13.954], [-2.478, 1.934, 14.762], [-7.225, 4.643, 14.692], [-5.194, 1.237, 14.635], [-9.578, 3.235, 14.69], [-7.346, 2.048, 15.928], [-2.365, 4.566, 16.219], [-0.067, 0.688, 16.08], [-4.915, 3.406, 16.064], [-2.469, 1.984, 17.388], [-7.292, 4.651, 17.342], [-0.083, 3.277, 17.371], [-4.859, 0.701, 17.318], [-0.083, 0.676, 18.757], [-4.856, 3.277, 18.617], [-2.467, 4.588, 18.803], [-7.26, 2.01, 18.6], [-4.862, 0.686, 19.979], [-0.05, 3.26, 20.034], [-2.462, 1.986, 20.006], [-7.256, 4.578, 19.976], [-2.436, 4.476, 21.419], [-7.243, 1.969, 21.192], [-4.877, 3.305, 21.211], [0.029, 0.596, 21.527]]}, "structure_relaxed_in_r2scan": {"lattice_angstrom": [[0.0, 5.194, 0.0], [-9.565, 0.0, 0.0], [-0.945, -0.537, 37.173]], "species": ["Ga", "Ga", "Ti", "Ti", "Ga", "Ga", "Ga", "Ga", "Ti", "Ga", "Ga", "Ga", "Ga", "Ga", "N", "N", "N", "N", "Ga", "N", "N", "Ga", "Ga", "Ga", "N", "Ga", "Ga", "N", "N", "N", "N", "N", "Ga", "Ga", "Ga", "Ga", "N", "Ga", "N", "Ga", "N", "Ga", "N", "Ga", "N", "Ga", "N", "Ga", "N", "Ga", "N", "Ga", "N", "Ga", "N", "Ga", "N", "Ga", "N", "Ga", "N", "Ga", "N", "Ga", "N", "Ga", "N", "Ga", "N", "Ga", "N", "Ga", "N", "Ga", "N", "Ga", "N", "Ga", "N", "Ga", "N", "Ga", "N", "Ga", "Ga", "Ga", "N", "N", "N", "Ga", "N", "N", "N", "Ga", "Ga", "Ga", "Ga", "N", "Ga", "N", "N", "N", "N", "N", "Ti", "Ga", "Ga", "Ga", "Ga", "Ti", "Ga", "Ga", "Ga", "Ga", "Ga", "Ti", "Ti", "Ga", "Ga", "Ga", "Ga", "Ga", "Ga", "Ga", "Ga", "Ti", "Ti", "Ga", "Ga", "Ga", "Ga", "Ga", "Ga", "Ti", "Ti", "Ga", "Ga", "Ga", "Ga"], "cartesian_positions_angstrom": [[-1.392, 2.396, -14.552], [-6.165, 5.005, -14.37], [-8.608, 3.716, -14.489], [-3.913, 1.329, -14.515], [-6.332, 2.448, -13.443], [-3.715, 3.912, -13.436], [-1.848, 0.293, -12.745], [-8.627, 0.467, -12.699], [-1.57, 2.868, -11.963], [-8.351, 2.892, -11.937], [-4.473, 1.956, -11.737], [-4.767, 5.203, -10.225], [-1.617, 5.235, -10.154], [-7.984, 0.069, -10.15], [-4.754, 3.234, -10.151], [-1.587, 3.225, -10.067], [-7.976, 3.293, -10.075], [-6.384, 0.65, -9.22], [-6.355, 2.608, -9.24], [-3.179, 0.624, -9.157], [-0.022, 0.65, -9.195], [-3.206, 2.582, -9.156], [-9.547, 2.598, -9.157], [-6.379, 5.191, -7.382], [-6.373, 3.234, -7.378], [-3.187, 5.181, -7.338], [-0.006, 5.19, -7.351], [-3.188, 3.228, -7.331], [-0.0, 3.237, -7.334], [-4.791, 0.636, -6.441], [-7.97, 0.639, -6.446], [-1.592, 0.635, -6.424], [-7.958, 2.595, -6.441], [-4.793, 2.591, -6.436], [-1.594, 2.587, -6.422], [-4.786, -0.001, -4.602], [-4.784, 3.237, -4.598], [-1.593, -0.002, -4.591], [-1.594, 3.238, -4.59], [-7.97, 0.001, -4.604], [-7.969, 3.238, -4.601], [-6.377, 2.599, -3.682], [-6.377, 0.642, -3.682], [-3.188, 2.599, -3.682], [-3.188, 0.642, -3.682], [0.0, 2.599, -3.682], [0.0, 0.642, -3.682], [-3.188, 0.002, -1.841], [-3.188, 3.239, -1.841], [0.0, 0.002, -1.841], [0.0, 3.239, -1.841], [-6.377, 0.002, -1.841], [-6.377, 3.239, -1.841], [-4.783, 2.599, -0.92], [-4.783, 0.642, -0.92], [-1.594, 2.599, -0.92], [-1.594, 0.642, -0.92], [-7.971, 2.599, -0.92], [-7.971, 0.642, -0.92], [-1.594, 0.002, 0.92], [-1.594, 3.239, 0.92], [-7.971, 0.002, 0.92], [-7.971, 3.239, 0.92], [-4.783, 0.002, 0.92], [-4.783, 3.239, 0.92], [-3.188, 2.599, 1.841], [-3.188, 0.642, 1.841], [0.0, 2.599, 1.841], [0.0, 0.642, 1.841], [-6.377, 2.599, 1.841], [-6.377, 0.642, 1.841], [0.0, 0.002, 3.682], [0.0, 3.239, 3.682], [-6.377, 0.002, 3.682], [-6.377, 3.239, 3.682], [-3.188, 0.002, 3.682], [-3.188, 3.239, 3.682], [-1.596, 2.598, 4.596], [-1.593, 0.643, 4.602], [-7.969, 2.597, 4.59], [-7.971, 0.642, 4.604], [-4.782, 2.598, 4.592], [-4.783, 0.643, 4.597], [-4.774, 5.194, 6.422], [-1.594, 5.197, 6.434], [-7.972, 5.193, 6.434], [-7.961, 3.237, 6.44], [-4.779, 3.239, 6.44], [-1.595, 3.239, 6.447], [-9.561, 2.591, 7.333], [-6.368, 0.638, 7.344], [-3.191, 0.645, 7.341], [0.002, 0.639, 7.359], [-6.364, 2.59, 7.344], [-3.192, 2.596, 7.368], [-6.344, 5.206, 9.173], [-3.178, 5.21, 9.179], [-9.533, 3.258, 9.184], [-0.027, 5.215, 9.211], [-6.364, 3.246, 9.213], [-3.197, 3.264, 9.204], [-7.956, 0.69, 10.037], [-1.605, 0.687, 10.054], [-4.772, 0.666, 10.088], [-7.96, 2.603, 10.128], [-1.59, 2.65, 10.147], [-4.749, 2.68, 10.248], [-1.974, 0.452, 12.011], [-7.525, 0.408, 12.034], [-4.81, 0.533, 12.038], [-1.651, 3.067, 12.554], [-7.836, 2.964, 12.72], [-5.165, 3.119, 12.77], [-9.561, 0.631, 13.542], [-3.359, 4.476, 13.932], [-2.482, 1.93, 14.756], [-7.253, 4.628, 14.698], [-5.196, 1.192, 14.63], [-9.606, 3.25, 14.693], [-7.35, 2.041, 15.883], [-2.376, 4.589, 16.197], [-0.071, 0.69, 16.097], [-4.915, 3.377, 16.052], [-2.484, 2.001, 17.386], [-7.284, 4.652, 17.356], [-0.083, 3.286, 17.348], [-4.844, 0.706, 17.34], [-0.076, 0.669, 18.776], [-4.85, 3.298, 18.62], [-2.47, 4.588, 18.81], [-7.25, 2.009, 18.586], [-4.888, 0.717, 19.991], [-0.058, 3.252, 20.028], [-2.479, 1.98, 19.996], [-7.269, 4.583, 19.999], [-2.449, 4.536, 21.436], [-7.265, 1.98, 21.196], [-4.89, 3.317, 21.229], [0.042, 0.593, 21.63]]}}, {"contact_face": "(112)", "contact_strains_percent": [-2.4, -6.5], "area_angstrom2": 49.7, "formula": "Ga76N45Ti13", "electron_barrier_eV": 0.62, "hole_barrier_eV": 2.53, "interface_energy_J_per_m2": 1.43, "k_mesh": [6, 4, 1], "largest_force_eV_per_angstrom": 0.103, "relaxation_settled": true, "thickest_mixed_layer_angstrom": 0.0, "contact_atoms": 44, "contact_atoms_over_3.6_angstrom_from_the_semiconductors": 32, "structure_from_the_learned_potential": {"lattice_angstrom": [[0.0, 5.194, 0.0], [-9.565, 0.0, 0.0], [-3.819, -0.268, 34.854]], "species": ["Ga", "Ga", "Ga", "Ti", "Ti", "Ga", "Ga", "Ga", "Ga", "Ga", "Ga", "Ga", "Ti", "Ti", "Ti", "N", "N", "Ga", "N", "Ga", "Ga", "Ga", "Ga", "Ga", "N", "N", "N", "N", "N", "N", "Ga", "Ga", "Ga", "N", "N", "N", "Ga", "Ga", "Ga", "Ga", "N", "Ga", "N", "Ga", "N", "Ga", "N", "Ga", "N", "Ga", "N", "Ga", "N", "Ga", "N", "Ga", "N", "Ga", "N", "Ga", "N", "Ga", "N", "Ga", "N", "Ga", "N", "Ga", "N", "Ga", "N", "Ga", "N", "Ga", "N", "Ga", "N", "Ga", "N", "Ga", "N", "Ga", "N", "Ga", "N", "Ga", "N", "Ga", "Ga", "Ga", "N", "N", "N", "N", "N", "Ga", "Ga", "N", "Ga", "Ga", "N", "Ga", "N", "Ga", "N", "Ga", "Ti", "Ti", "Ga", "Ga", "Ga", "Ga", "Ga", "Ga", "Ti", "Ga", "Ti", "Ga", "Ga", "Ga", "Ga", "Ga", "Ga", "Ga", "Ti", "Ti", "Ga", "Ga", "Ga", "Ga", "Ga", "Ga", "Ti", "Ti"], "cartesian_positions_angstrom": [[-1.788, 3.414, -14.974], [-6.599, 0.774, -14.881], [-1.794, 0.763, -14.86], [-4.135, 4.734, -14.806], [-8.977, 4.675, -14.774], [-6.486, 3.356, -14.606], [-9.138, 2.12, -14.491], [-4.098, 2.168, -14.456], [-7.385, 4.885, -12.636], [-5.405, 1.04, -12.406], [-0.342, 0.612, -12.422], [-2.968, 0.67, -12.422], [-1.672, 3.286, -12.114], [-7.851, 2.41, -12.094], [-4.685, 3.534, -12.029], [-7.984, 3.165, -10.218], [-1.59, 3.234, -10.162], [-7.987, 5.183, -10.14], [-4.78, 3.309, -10.092], [-1.584, 5.212, -10.085], [-4.778, 0.097, -10.039], [-9.558, 2.563, -9.227], [-6.39, 2.601, -9.216], [-3.183, 2.619, -9.206], [-6.405, 0.646, -9.166], [-3.162, 0.675, -9.158], [-9.564, 0.61, -9.16], [-9.564, 3.216, -7.397], [-6.386, 3.232, -7.384], [-3.183, 3.242, -7.376], [-6.386, 5.186, -7.321], [-9.565, 5.171, -7.317], [-3.181, 5.195, -7.312], [-4.785, 0.64, -6.438], [-7.976, 0.632, -6.427], [-1.588, 0.636, -6.426], [-4.785, 2.598, -6.444], [-1.59, 2.591, -6.439], [-7.974, 2.587, -6.44], [-4.783, 0.001, -4.586], [-4.784, 3.238, -4.615], [-1.593, -0.002, -4.58], [-1.593, 3.236, -4.612], [-7.971, -0.003, -4.581], [-7.972, 3.235, -4.613], [-6.377, 2.599, -3.682], [-6.377, 0.642, -3.682], [-3.188, 2.599, -3.682], [-3.188, 0.642, -3.682], [0.0, 2.599, -3.682], [0.0, 0.642, -3.682], [-3.188, 0.002, -1.841], [-3.188, 3.239, -1.841], [0.0, 0.002, -1.841], [0.0, 3.239, -1.841], [-6.377, 0.002, -1.841], [-6.377, 3.239, -1.841], [-4.783, 2.599, -0.92], [-4.783, 0.642, -0.92], [-1.594, 2.599, -0.92], [-1.594, 0.642, -0.92], [-7.971, 2.599, -0.92], [-7.971, 0.642, -0.92], [-1.594, 0.002, 0.92], [-1.594, 3.239, 0.92], [-7.971, 0.002, 0.92], [-7.971, 3.239, 0.92], [-4.783, 0.002, 0.92], [-4.783, 3.239, 0.92], [-3.188, 2.599, 1.841], [-3.188, 0.642, 1.841], [0.0, 2.599, 1.841], [0.0, 0.642, 1.841], [-6.377, 2.599, 1.841], [-6.377, 0.642, 1.841], [0.0, 0.002, 3.682], [0.0, 3.239, 3.682], [-6.377, 0.002, 3.682], [-6.377, 3.239, 3.682], [-3.188, 0.002, 3.682], [-3.188, 3.239, 3.682], [-1.592, 2.6, 4.594], [-1.591, 0.64, 4.622], [-7.974, 2.599, 4.59], [-7.974, 0.641, 4.619], [-4.782, 2.597, 4.575], [-4.782, 0.646, 4.587], [-4.779, 5.19, 6.396], [-7.971, 5.195, 6.451], [-1.592, 5.197, 6.457], [-4.783, 3.236, 6.421], [-7.98, 3.242, 6.447], [-1.587, 3.242, 6.456], [-6.368, 0.643, 7.335], [-3.198, 0.643, 7.343], [-6.374, 2.59, 7.315], [-3.196, 2.591, 7.327], [-9.559, 0.662, 7.407], [-9.562, 2.617, 7.364], [-6.09, 5.236, 9.17], [-6.342, 3.225, 9.157], [-3.436, 5.248, 9.19], [-3.257, 3.219, 9.174], [-9.566, 0.148, 9.258], [-9.556, 3.284, 9.226], [-4.815, 2.431, 10.211], [-1.678, 3.246, 10.247], [-7.878, 3.288, 10.28], [-1.765, 0.688, 10.946], [-7.764, 0.714, 10.945], [-4.635, 2.992, 12.692], [-6.94, 4.344, 12.766], [-2.336, 4.326, 12.832], [-9.488, 3.081, 12.953], [-7.054, 1.796, 13.174], [-9.477, 0.533, 13.151], [-2.269, 1.769, 13.238], [-4.643, 0.5, 13.208], [-3.384, 3.093, 15.427], [-8.189, 3.102, 15.333], [-3.379, 0.457, 15.444], [-8.164, 0.449, 15.397], [-5.724, 1.778, 15.432], [-0.934, 1.793, 15.484], [-1.021, 4.385, 15.339], [-5.809, 4.362, 15.311], [-2.112, 0.501, 17.728], [-6.893, 0.505, 17.688], [-2.089, 3.051, 17.849], [-6.902, 3.064, 17.674], [-4.471, 4.373, 17.696], [-9.279, 4.359, 17.743], [-9.258, 1.767, 17.864], [-4.47, 1.775, 17.792]]}, "structure_relaxed_in_r2scan": {"lattice_angstrom": [[0.0, 5.194, 0.0], [-9.565, 0.0, 0.0], [-3.801, -0.213, 34.841]], "species": ["Ga", "Ga", "Ga", "Ti", "Ti", "Ga", "Ga", "Ga", "Ga", "Ga", "Ga", "Ga", "Ti", "Ti", "Ti", "N", "N", "Ga", "N", "Ga", "Ga", "Ga", "Ga", "Ga", "N", "N", "N", "N", "N", "N", "Ga", "Ga", "Ga", "N", "N", "N", "Ga", "Ga", "Ga", "Ga", "N", "Ga", "N", "Ga", "N", "Ga", "N", "Ga", "N", "Ga", "N", "Ga", "N", "Ga", "N", "Ga", "N", "Ga", "N", "Ga", "N", "Ga", "N", "Ga", "N", "Ga", "N", "Ga", "N", "Ga", "N", "Ga", "N", "Ga", "N", "Ga", "N", "Ga", "N", "Ga", "N", "Ga", "N", "Ga", "N", "Ga", "N", "Ga", "Ga", "Ga", "N", "N", "N", "N", "N", "Ga", "Ga", "N", "Ga", "Ga", "N", "Ga", "N", "Ga", "N", "Ga", "Ti", "Ti", "Ga", "Ga", "Ga", "Ga", "Ga", "Ga", "Ti", "Ga", "Ti", "Ga", "Ga", "Ga", "Ga", "Ga", "Ga", "Ga", "Ti", "Ti", "Ga", "Ga", "Ga", "Ga", "Ga", "Ga", "Ti", "Ti"], "cartesian_positions_angstrom": [[-1.853, 3.36, -14.976], [-6.645, 0.718, -14.904], [-1.831, 0.693, -14.836], [-4.191, 4.686, -14.808], [-9.028, 4.602, -14.736], [-6.532, 3.316, -14.643], [-9.178, 2.062, -14.48], [-4.167, 2.119, -14.497], [-7.384, 4.814, -12.632], [-5.411, 0.971, -12.426], [-0.37, 0.597, -12.41], [-2.969, 0.751, -12.479], [-1.611, 3.23, -12.086], [-7.904, 2.352, -12.064], [-4.635, 3.462, -12.036], [-7.978, 3.202, -10.208], [-1.574, 3.258, -10.136], [-7.978, 5.242, -10.163], [-4.771, 3.331, -10.078], [-1.567, 5.24, -10.114], [-4.786, 0.12, -10.071], [-9.542, 2.587, -9.221], [-6.382, 2.631, -9.224], [-3.176, 2.638, -9.216], [-6.39, 0.677, -9.152], [-3.156, 0.693, -9.175], [-9.561, 0.638, -9.144], [-9.558, 3.235, -7.375], [-6.383, 3.251, -7.37], [-3.178, 3.256, -7.366], [-6.378, 5.203, -7.334], [-9.561, 5.188, -7.325], [-3.177, 5.209, -7.339], [-4.776, 0.653, -6.435], [-7.969, 0.644, -6.42], [-1.59, 0.647, -6.422], [-4.781, 2.61, -6.451], [-1.588, 2.6, -6.443], [-7.968, 2.597, -6.441], [-4.782, 0.004, -4.596], [-4.783, 3.242, -4.607], [-1.594, 0.001, -4.589], [-1.593, 3.24, -4.603], [-7.971, 0.0, -4.588], [-7.971, 3.239, -4.602], [-6.377, 2.599, -3.682], [-6.377, 0.642, -3.682], [-3.188, 2.599, -3.682], [-3.188, 0.642, -3.682], [0.0, 2.599, -3.682], [0.0, 0.642, -3.682], [-3.188, 0.002, -1.841], [-3.188, 3.239, -1.841], [0.0, 0.002, -1.841], [0.0, 3.239, -1.841], [-6.377, 0.002, -1.841], [-6.377, 3.239, -1.841], [-4.783, 2.599, -0.92], [-4.783, 0.642, -0.92], [-1.594, 2.599, -0.92], [-1.594, 0.642, -0.92], [-7.971, 2.599, -0.92], [-7.971, 0.642, -0.92], [-1.594, 0.002, 0.92], [-1.594, 3.239, 0.92], [-7.971, 0.002, 0.92], [-7.971, 3.239, 0.92], [-4.783, 0.002, 0.92], [-4.783, 3.239, 0.92], [-3.188, 2.599, 1.841], [-3.188, 0.642, 1.841], [0.0, 2.599, 1.841], [0.0, 0.642, 1.841], [-6.377, 2.599, 1.841], [-6.377, 0.642, 1.841], [0.0, 0.002, 3.682], [0.0, 3.239, 3.682], [-6.377, 0.002, 3.682], [-6.377, 3.239, 3.682], [-3.188, 0.002, 3.682], [-3.188, 3.239, 3.682], [-1.591, 2.598, 4.604], [-1.591, 0.639, 4.619], [-7.975, 2.598, 4.598], [-7.974, 0.641, 4.61], [-4.782, 2.597, 4.579], [-4.781, 0.647, 4.575], [-4.774, 5.192, 6.395], [-7.97, 5.196, 6.458], [-1.59, 5.194, 6.47], [-4.777, 3.242, 6.406], [-7.98, 3.242, 6.442], [-1.584, 3.238, 6.454], [-6.359, 0.651, 7.315], [-3.2, 0.642, 7.34], [-6.369, 2.596, 7.313], [-3.196, 2.59, 7.331], [-9.556, 0.653, 7.401], [-9.559, 2.605, 7.38], [-6.089, 5.26, 9.168], [-6.321, 3.267, 9.126], [-3.455, 5.249, 9.208], [-3.259, 3.24, 9.158], [-9.552, 0.13, 9.279], [-9.553, 3.27, 9.232], [-4.829, 2.492, 10.229], [-1.676, 3.217, 10.246], [-7.866, 3.243, 10.27], [-1.774, 0.675, 10.901], [-7.733, 0.694, 10.893], [-4.626, 3.009, 12.758], [-6.967, 4.365, 12.708], [-2.301, 4.342, 12.793], [-9.478, 3.064, 12.934], [-7.069, 1.822, 13.142], [-9.457, 0.524, 13.196], [-2.253, 1.778, 13.215], [-4.631, 0.509, 13.153], [-3.405, 3.101, 15.407], [-8.219, 3.108, 15.31], [-3.406, 0.461, 15.428], [-8.181, 0.454, 15.436], [-5.746, 1.76, 15.404], [-0.962, 1.798, 15.481], [-1.043, 4.39, 15.338], [-5.826, 4.346, 15.232], [-2.157, 0.504, 17.722], [-6.903, 0.514, 17.697], [-2.126, 3.054, 17.812], [-6.921, 3.062, 17.644], [-4.515, 4.378, 17.678], [-9.311, 4.353, 17.715], [-9.282, 1.76, 17.843], [-4.501, 1.782, 17.796]]}}], "notes_on_the_results": {"notes": ["at electron barriers under 0.29 eV the Fermi level is inside r²SCAN's own conduction band, whose electrons may hold the barrier up", "in 1 of its 2 cells the two crystals have mixed, so the interface isn't abrupt: the barrier there is that of the mixed layer found, and not of the contact's own crystal and face, and the interface energy includes the heat of that reaction, as far as this thin cell and short search let it go", "the search could add or remove atoms at the chemical potentials given, as if from a reservoir, and the interface energy includes what that gained; had the two crystals been their only source, with pure elements left over, the same cells would give 1.64 J/m², or less if those elements reacted in turn"]}, "run_times": ["structure search with the learned potential PET-MAD, 2 runs (134 to 139 atoms): 475 to 687 s each on 16 vCPUs (AMD EPYC).", "r²SCAN relaxation in our DFT code, 2 runs (134 to 139 atoms): 242 to 261 s each on 16 vCPUs (AMD EPYC).", "r²SCAN single point in our DFT code (139 atoms): 1,622 s on 16 vCPUs (Intel Xeon).", "r²SCAN single point in our DFT code (134 atoms): 181 s on 16 vCPUs (AMD EPYC)."]}